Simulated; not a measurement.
{"property": "core-level binding energies and their shifts (XPS)", "surface": "bare NiSi(010), in the setting Pnma, whose b is the shortest axis", "species": "Ta(NMe2)5 (pentakis(dimethylamido)tantalum), adsorbed whole. 1 of its N is bonded to 1 Si of the surface; 1 of its N is bonded to 1 Ni of the surface.", "structure_from": "r²SCAN+rVV10 in our DFT code relaxed it, after a search with a learned potential. It's the lowest structure found in which the adsorbate stays whole, but the search also met a lower product of a reaction. In that functional it lies at -1.58 eV from the clean slab and the free adsorbate.", "series": ["Core levels after adsorption of compounds of Ta on bare NiSi(010), in the setting Pnma, whose b is the shortest axis, changing the ligands", "Core levels after adsorption of Ta(NMe2)5 on bare silicides and aluminides, changing the compound"], "slab": "The slab was cut from the bulk crystal, with 5 atomic layers. The lowest 2 are held at the bulk's places. Its pattern was then repeated in a wider cell. Here its cell has 80 Ni, 80 Si, Ta, 10 C, 5 N and 30 H in all, on 2.26 nm², which makes 0.44 of the added species per nm². This five-layer slab takes a (1×2) distortion of up to 0.5 Å, which is calculated and not a measured one, and an adsorbate can change it. The clean face is metastable, as a rearranged form of a slab of 80 atoms lies about 0.1 eV lower in r²SCAN+rVV10.", "definition": "A binding energy is the energy that takes one electron out of that atom's core shell, with the other electrons relaxed and the nuclei held, as in the main line of an X-ray photoelectron spectrum (XPS). It counts from the Fermi level. For a shift from a gas, the clean face's work function is added. A shift is this line less the other, so that a positive one is a higher binding energy. Its initial-state part is the change in the depth of the shell's Kohn–Sham level without a hole, and its final-state part is the rest, which is negative where the hole is better screened. Satellites, multiplets and vibrations are left out.", "method": "Plane-wave PAW DFT in VASP 6.6.1, in r²SCAN, RPBE and PBEsol, all on that one structure, with a cutoff of 450 eV, real-space projectors, Gaussian smearing of 0.15 eV, a shifted 2×2 mesh, and the Coulomb kernel cut off across the vacuum. The PAW files are Ni, Si_GW, Ta_pv, C, N_GW and H. Each energy is the difference of two self-consistent total energies, with and without the hole (ΔSCF). The hole is spherical and has no spin, and the rest of the core is frozen. The runs have no spin. The electron goes to the Fermi level. Our own classical correction, for a charge and its mirror image with the calculated dipole, takes out the repulsion of the hole's periodic images. Charges are Bader's, from critic2, and count the hole's own. They're only a rough guide to a shift, since a hole makes its atom's basin swell, and the border between two atoms of one element moves easily. So a species' gain of Bader electrons overstates what the hole draws from the slab, most of all where its atom is bonded to the surface. A bond here is a distance within about 0.4 Å of the sum of two covalent radii.", "scale": "The calculation gives only differences, so each functional is made to match one measured line of each element, which no shift depends on: Ta 4f7/2 at 21.6 eV from the Fermi level in tantalum (as given by the X-Ray Data Booklet); N 1s at 405.52 eV in NH3 gas (as given by Jana and Herbert, 2023); C 1s at 290.84 eV in CH4 gas (as given by Wang and Chong, 2025); Ni 2p3/2 at 852.8 eV from the Fermi level in NiAl (as given by Hsu et al., 1988); Si 2p3/2 at 107.1 eV in SiH4 gas (our estimate from the 107.3 eV that Ozaki et al., 2016 give for Si 2p, which we take for the doublet's centre).", "known_errors": "Our lab check was on faces of metals, clean and with atoms or small molecules. r²SCAN missed 19 measured shifts of the substrate's own top atoms by 0.07 eV on average, or 20% of their mean size (RPBE by 0.06 eV and PBEsol by 0.06 eV), and by 0.1 at most, and had the right sign in 15 of the 15 of 0.2 eV or more. It missed 34 binding energies by 0.20 eV on average, or 0.05% (RPBE by 0.26 eV and PBEsol by 0.27 eV), and by 0.7 at most. In a change of those from one species or surface to another it missed by 0.29 eV, or 23% of the changes' mean size. That met our own marks. It had no case like this one, with such a species on this sort of substrate, so these values' errors may be larger. A transition metal's own line in a compound is less sure: r²SCAN missed 6 measured shifts of Ti, Cr, Fe and Co between gases by 0.45 eV on average, or 18% (HSE06 by 0.30 eV). The scale of Ta and Ni is set in a metallic crystal, and carries over to other materials less well. On such scales r²SCAN's binding energies of gases were off from measurements by -0.1 to +0.1 eV for Sn, -1.2 to -0.3 eV for Ti, -1.1 to -0.3 eV for Cr, +0.3 to +0.4 eV for Fe and +0.2 to +0.9 eV for Co (at most 0.3%), and no other element was tested. A distance between such a line and another element's has that error too, and shifts between like compounds should be surer. On the molecules by which we chose the PAW files, r²SCAN's shifts differed on average from those of all-electron PySCF, whose whole core relaxes, by 0.19 eV for Ta (6%; 3 molecules; 0.07 eV in the final-state part alone), 0.04 eV for N (1%; 8 molecules; 0.02 eV in the final-state part alone), 0.05 eV for C (1%; 10 molecules; 0.03 eV in the final-state part alone), 0.08 eV for Ni (8%; 3 molecules; 0.23 eV in the final-state part alone) and 0.18 eV for Si (7%; 6 molecules; 0.11 eV in the final-state part alone). In tests on Al, Cu or Ru, a line moved by 0.02 eV on average and 0.07 at most with the holes twice as far apart, at the same coverage (6 holes, in PBEsol); by 0.01 eV on average and 0.02 at most with a finer k-mesh (6 holes, in PBEsol); by 0.04 eV on average and 0.14 at most with a cutoff of 600 eV and exact projectors (6 holes, in r²SCAN). At the top of a tall species the holes' distance moved one by 0.11 eV. No thicker slab of a metal was tested. No shift of a surface species from a free molecule was checked against measurements, and such a one also has the error of the face's vacuum level. The lines are for this coverage, and include the field of the species in the other cells. In three PBEsol tests outside metals, a quarter of the coverage moved a line by 0.14 to 0.37 eV, or 14 to 27% of the species' change to the vacuum level. A line also depends on its structure: bonds 0.02 Å shorter moved one molecule's Hf 4f by 0.22 eV.", "substrate": {"about": "Its own lines are of a hole in a supercell of 96 atoms of the bulk crystal, at the slab's calculated lattice. The scales' crystals have lattices of their own, so even a pure metal's line can differ a little from the one that sets its scale.", "binding_energy_eV": {"Ni 2p3/2": {"r²SCAN": 853.74, "RPBE": 853.68, "PBEsol": 853.66}, "Si 2p3/2": {"r²SCAN": 99.57, "RPBE": 99.68, "PBEsol": 99.77}}, "clean_face's_work_function_eV": {"r²SCAN": 4.72, "RPBE": 4.54, "PBEsol": 4.73}, "work_function_with_the_species_in_r²SCAN_eV": 3.02}, "lines": [{"line": "Ta 4f7/2", "atom": "Ta1", "which_is": "Ta in Ta(NMe2)5, bonded to 5 N", "atoms_like_it_with_itself": 1, "bond_lengths_ang": {"N": [1.94, 1.96, 2.05, 2.2, 2.21]}, "height_over_the_clean_face's_outermost_heavy_atom_ang": 3.7, "binding_energy_eV": {"r²SCAN": 25.15, "RPBE": 24.86, "PBEsol": 24.75}, "shifts": [{"from": "free Ta(NMe2)5's Ta bonded to 5 N", "eV": {"r²SCAN": 0.5, "RPBE": 0.39, "PBEsol": 0.58}, "initial-state_part_in_r²SCAN_eV": 2.91, "final-state_part_in_r²SCAN_eV": -2.41}], "in_r²SCAN": {"bader_charge_without_and_with_the_hole_e": [2.5, 2.06], "species'_gain_of_bader_electrons_with_the_hole": 1.01, "correction_for_the_hole's_images_already_included_eV": 0.0}}, {"line": "N 1s", "atom": "N2", "which_is": "N in Ta(NMe2)5, bonded to 2 C and Ta, and to Si of the surface", "atoms_like_it_with_itself": 1, "bond_lengths_ang": {"C": [1.49, 1.49], "Ta": [2.2], "surface Si": [1.98]}, "height_over_the_clean_face's_outermost_heavy_atom_ang": 2.1, "binding_energy_eV": {"r²SCAN": 399.98, "RPBE": 399.94, "PBEsol": 400.06}, "shifts": [{"from": "free Ta(NMe2)5's N bonded to 2 C and Ta (the mean of 5 such atoms, at 402.88 eV in r²SCAN, which lie from 402.74 to 403.32)", "eV": {"r²SCAN": 1.82, "RPBE": 1.65, "PBEsol": 1.74}, "initial-state_part_in_r²SCAN_eV": 3.71, "final-state_part_in_r²SCAN_eV": -1.89}], "in_r²SCAN": {"bader_charge_without_and_with_the_hole_e": [-1.42, -1.28], "species'_gain_of_bader_electrons_with_the_hole": 0.49, "correction_for_the_hole's_images_already_included_eV": -0.01}}, {"line": "C 1s", "atom": "C3", "which_is": "C in Ta(NMe2)5, bonded to 3 H and N", "atoms_like_it_with_itself": 2, "bond_lengths_ang": {"H": [1.09, 1.1, 1.1], "N": [1.48]}, "height_over_the_clean_face's_outermost_heavy_atom_ang": 3.0, "binding_energy_eV": {"r²SCAN": 285.6, "RPBE": 285.58, "PBEsol": 285.52}, "shifts": [{"from": "free Ta(NMe2)5's C bonded to 3 H and N", "eV": {"r²SCAN": -0.35, "RPBE": -0.47, "PBEsol": -0.4}, "initial-state_part_in_r²SCAN_eV": 1.5, "final-state_part_in_r²SCAN_eV": -1.85}], "in_r²SCAN": {"bader_charge_without_and_with_the_hole_e": [0.25, -0.79], "species'_gain_of_bader_electrons_with_the_hole": 0.45, "correction_for_the_hole's_images_already_included_eV": -0.02}}, {"line": "C 1s", "atom": "C4", "which_is": "C in Ta(NMe2)5, bonded to 3 H and N", "atoms_like_it_with_itself": 8, "bond_lengths_ang": {"H": [1.09, 1.1, 1.1], "N": [1.45]}, "height_over_the_clean_face's_outermost_heavy_atom_ang": 5.8, "doubt": "With a hole in every cell the work function is under 2 eV, so the species probably draws too many electrons. In one such test, putting the holes twice as far apart cut those by 30%, and the line by 0.11 eV. The hole draws much of an electron from the slab, although it lies over 4 Å above the surface. That state may be weak in a spectrum, whose main line would then lie higher.", "binding_energy_eV": {"r²SCAN": 286.88, "RPBE": 286.77, "PBEsol": 286.78}, "shifts": [{"from": "free Ta(NMe2)5's C bonded to 3 H and N", "eV": {"r²SCAN": 0.93, "RPBE": 0.72, "PBEsol": 0.87}, "initial-state_part_in_r²SCAN_eV": 2.15, "final-state_part_in_r²SCAN_eV": -1.22}], "in_r²SCAN": {"bader_charge_without_and_with_the_hole_e": [0.36, -0.8], "species'_gain_of_bader_electrons_with_the_hole": 0.66, "range_of_the_like_atoms'_initial-state_shifts_from_this_one_eV": [-0.25, 0.43], "correction_for_the_hole's_images_already_included_eV": -0.07}}, {"line": "N 1s", "atom": "N5", "which_is": "N in Ta(NMe2)5, bonded to 2 C and Ta, and to Ni of the surface", "atoms_like_it_with_itself": 1, "bond_lengths_ang": {"C": [1.46, 1.48], "Ta": [2.21], "surface Ni": [2.14]}, "height_over_the_clean_face's_outermost_heavy_atom_ang": 2.4, "binding_energy_eV": {"r²SCAN": 398.54, "RPBE": 398.56, "PBEsol": 398.68}, "shifts": [{"from": "free Ta(NMe2)5's N bonded to 2 C and Ta (the mean of 5 such atoms, at 402.88 eV in r²SCAN, which lie from 402.74 to 403.32)", "eV": {"r²SCAN": 0.38, "RPBE": 0.26, "PBEsol": 0.36}, "initial-state_part_in_r²SCAN_eV": 2.19, "final-state_part_in_r²SCAN_eV": -1.81}], "in_r²SCAN": {"bader_charge_without_and_with_the_hole_e": [-1.23, -1.18], "species'_gain_of_bader_electrons_with_the_hole": 0.54, "correction_for_the_hole's_images_already_included_eV": -0.01}}, {"line": "N 1s", "atom": "N6", "which_is": "N in Ta(NMe2)5, bonded to 2 C and Ta", "atoms_like_it_with_itself": 1, "bond_lengths_ang": {"C": [1.45, 1.46], "Ta": [2.05]}, "height_over_the_clean_face's_outermost_heavy_atom_ang": 5.0, "doubt": "The hole draws much of an electron from the slab, although it lies over 4 Å above the surface. That state may be weak in a spectrum, whose main line would then lie higher.", "binding_energy_eV": {"r²SCAN": 398.83, "RPBE": 398.81, "PBEsol": 398.96}, "shifts": [{"from": "free Ta(NMe2)5's N bonded to 2 C and Ta (the mean of 5 such atoms, at 402.88 eV in r²SCAN, which lie from 402.74 to 403.32)", "eV": {"r²SCAN": 0.66, "RPBE": 0.52, "PBEsol": 0.63}, "initial-state_part_in_r²SCAN_eV": 2.38, "final-state_part_in_r²SCAN_eV": -1.72}], "in_r²SCAN": {"bader_charge_without_and_with_the_hole_e": [-1.23, -1.18], "species'_gain_of_bader_electrons_with_the_hole": 0.71, "correction_for_the_hole's_images_already_included_eV": -0.05}}, {"line": "N 1s", "atom": "N7", "which_is": "N in Ta(NMe2)5, bonded to 2 C and Ta", "atoms_like_it_with_itself": 2, "bond_lengths_ang": {"C": [1.45, 1.45], "Ta": [1.94]}, "height_over_the_clean_face's_outermost_heavy_atom_ang": 4.1, "doubt": "The hole draws much of an electron from the slab, although it lies over 4 Å above the surface. That state may be weak in a spectrum, whose main line would then lie higher.", "binding_energy_eV": {"r²SCAN": 399.31, "RPBE": 399.28, "PBEsol": 399.41}, "shifts": [{"from": "free Ta(NMe2)5's N bonded to 2 C and Ta (the mean of 5 such atoms, at 402.88 eV in r²SCAN, which lie from 402.74 to 403.32)", "eV": {"r²SCAN": 1.15, "RPBE": 0.99, "PBEsol": 1.09}, "initial-state_part_in_r²SCAN_eV": 2.91, "final-state_part_in_r²SCAN_eV": -1.76}], "in_r²SCAN": {"bader_charge_without_and_with_the_hole_e": [-1.25, -1.19], "species'_gain_of_bader_electrons_with_the_hole": 0.7, "range_of_the_like_atoms'_initial-state_shifts_from_this_one_eV": [0.0, 0.09], "correction_for_the_hole's_images_already_included_eV": -0.02}}, {"line": "Ni 2p3/2", "atom": "Ni8", "which_is": "surface Ni bonded to 4 Si, and to N of the species", "atoms_like_it_with_itself": 1, "bond_lengths_ang": {"Si": [2.28, 2.31, 2.33, 2.35], "species N": [2.14]}, "height_over_the_clean_face's_outermost_heavy_atom_ang": 0.4, "binding_energy_eV": {"r²SCAN": 852.94, "RPBE": 852.89, "PBEsol": 852.9}, "shifts": [{"from": "the substrate's own line", "eV": {"r²SCAN": -0.8, "RPBE": -0.78, "PBEsol": -0.77}, "initial-state_part_in_r²SCAN_eV": -0.74, "final-state_part_in_r²SCAN_eV": -0.06}], "in_r²SCAN": {"bader_charge_without_and_with_the_hole_e": [-0.24, 0.08], "correction_for_the_hole's_images_already_included_eV": 0.0}}, {"line": "Si 2p3/2", "atom": "Si9", "which_is": "surface Si bonded to 4 Ni and Si, and to N of the species", "atoms_like_it_with_itself": 1, "bond_lengths_ang": {"Ni": [2.28, 2.36, 2.43, 2.48], "Si": [2.53], "species N": [1.98]}, "height_over_the_clean_face's_outermost_heavy_atom_ang": 0.2, "binding_energy_eV": {"r²SCAN": 99.93, "RPBE": 100.0, "PBEsol": 100.11}, "shifts": [{"from": "the substrate's own line", "eV": {"r²SCAN": 0.37, "RPBE": 0.33, "PBEsol": 0.34}, "initial-state_part_in_r²SCAN_eV": 0.34, "final-state_part_in_r²SCAN_eV": 0.03}], "in_r²SCAN": {"bader_charge_without_and_with_the_hole_e": [0.72, 0.03], "correction_for_the_hole's_images_already_included_eV": 0.0}}], "agreement_of_the_functionals": {"shifts_whose_sign_they_agree_on": 9, "shifts_whose_sign_they_disagree_on": 0, "their_mean_span": "0.13 eV, or 17% of the shifts' mean size"}, "clean_face's_top_atoms'_binding_energies_in_r²SCAN_eV": ["Si bonded to 4 Ni and Si, 0.0 Å deep: 98.99", "Ni bonded to 4 Si, 0.0 Å deep: 852.90", "Si bonded to 5 Ni, 0.0 Å deep: 99.49", "Ni bonded to 5 Si, 0.1 Å deep: 852.82", "Ni bonded to 6 Si, 1.4 Å deep: 853.49", "Si bonded to 6 Ni and Si, 1.7 Å deep: 99.35", "Ni bonded to 6 Si, 2.0 Å deep: 853.55"], "structure": {"about": "In Å, with z along the outward normal. The atoms with lines are numbered, and the rest of the species and the slab's nearest atoms follow.", "cell_ang": [[15.057, 0.0, 0.0], [-1.294, 15.001, 0.0], [0.0, 0.0, 24.0]], "atoms": ["Ta1 0.00 0.00 0.00", "N2 0.14 -1.41 -1.68", "C3 0.56 2.90 -0.78", "C4 0.02 -2.34 2.09", "N5 0.77 1.56 -1.36", "N6 -0.75 -1.44 1.25", "N7 -1.59 1.03 0.40", "Ni8 0.09 1.55 -3.39", "Si9 0.10 -0.72 -3.54", "C 2.85 -0.27 1.19", "N 1.49 0.25 1.26", "C 1.23 0.84 2.56", "H 3.00 -1.04 1.96", "H 3.08 -0.70 0.22", "H 3.57 0.53 1.38", "H 0.27 1.35 2.58", "H 2.00 1.58 2.79", "H 1.23 0.07 3.35", "C -2.15 -1.81 1.34", "H -2.31 -2.85 1.01", "H -2.77 -1.17 0.71", "H -2.51 -1.74 2.37", "H 1.07 -2.06 2.13", "H -0.03 -3.38 1.71", "H -0.37 -2.37 3.11", "C 2.23 1.39 -1.41", "H 0.91 2.93 0.26", "H -0.49 3.18 -0.81", "H 1.12 3.65 -1.34", "H 2.52 0.39 -1.73", "H 2.68 1.62 -0.44", "H 2.68 2.08 -2.14", "C 1.39 -2.13 -1.32", "C -0.99 -2.38 -1.53", "H 2.27 -1.57 -1.64", "H 1.42 -3.10 -1.83", "H 1.42 -2.33 -0.24", "H -0.84 -2.98 -0.63", "H -1.94 -1.86 -1.47", "H -1.02 -3.04 -2.39", "C -2.44 1.50 -0.69", "C -2.17 1.33 1.70", "H -1.98 1.29 -1.66", "H -3.41 1.00 -0.67", "H -2.60 2.59 -0.63", "H -2.04 2.39 1.94", "H -3.24 1.12 1.69", "H -1.71 0.72 2.48", "Si 3.48 3.07 -4.00", "Si -1.11 1.42 -5.36", "Si 1.65 1.87 -5.08", "Si -1.01 3.58 -3.82", "Ni -2.10 0.06 -3.89", "Ni 1.99 -0.38 -5.02", "Ni 0.69 -2.58 -5.07", "Si -1.53 -1.78 -5.16", "Ni 2.65 -4.23 -3.76", "Si 0.46 -4.56 -3.86", "Ni 1.30 3.86 -3.92", "Si 3.91 -0.75 -3.73", "Ni -3.24 -2.29 -3.80", "Si -3.49 2.34 -3.86", "Ni -1.46 -4.08 -5.14", "Si -3.35 -4.51 -3.74", "Si 0.51 -1.17 -6.92", "Ni 4.10 1.15 -5.15", "Si -4.39 -0.25 -3.81"]}, "run_times": ["the ground state of a slab in VASP, in PBEsol and then RPBE and then r²SCAN (206 atoms): 2,985 s on 32 vCPUs (Intel Xeon).", "a core hole of a slab in VASP, in PBEsol and then RPBE and then r²SCAN, 9 runs (206 atoms): 2,497 to 4,409 s each on 32 vCPUs (AMD EPYC, Intel Xeon)."]}